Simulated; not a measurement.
{"formula": "TaRe3Be8", "space_group": "P3m1", "property": "electric field gradients and quadrupole couplings", "method": {"name": "r²SCAN", "program": "dft", "known_error": "In our tests on 74 crystals, 83 quadrupole couplings of various elements lay typically 10% from the measured ones, and within 25% four times in five, though small ones can be far off."}, "notes": ["The gradients are for atoms at rest. Vzz is the tensor's principal value of largest size. A coupling is the size of eQVzz/h, for the isotope's tabulated quadrupole moment Q (Stone, IAEA, INDC(NDS)-0833, 2021). A site's number counts its element's sites in the structure's order. The gradients are calculated with harder PAW data than usual, which can change the gradients at elements other than Re by about a tenth.", "Spin–orbit coupling is left out, which can move the gradients at and beside Ta and Re. In our tests it moved some heavy elements' by next to nothing, and Bi's in Bi₂Se₃ by over half."], "values": {"sites": {"Ta": {"Vzz_1e21_V_per_m2": -7.13, "asymmetry": 0.0, "isotope": "181Ta", "quadrupole_coupling_size_MHz": 547, "highest_NQR_line_MHz": 117}, "Re1": {"Vzz_1e21_V_per_m2": -7.21, "asymmetry": 0.0, "Vzz_axis": "along c (towards a neighbouring Ta)", "isotope": "187Re", "quadrupole_coupling_size_MHz": 338, "highest_NQR_line_MHz": 101}, "Re2": {"Vzz_1e21_V_per_m2": -3.37, "asymmetry": 0.0, "Vzz_axis": "along c (towards a neighbouring Re)", "isotope": "187Re", "quadrupole_coupling_size_MHz": 158, "highest_NQR_line_MHz": 47.4}, "Re3": {"Vzz_1e21_V_per_m2": 3.14, "asymmetry": 0.0, "Vzz_axis": "along c (towards a neighbouring Re)", "isotope": "187Re", "quadrupole_coupling_size_MHz": 147, "highest_NQR_line_MHz": 44.1}, "Be1": {"Vzz_1e21_V_per_m2": 0.1, "asymmetry": 0.0, "isotope": "9Be", "quadrupole_coupling_size_MHz": 0.125, "highest_NQR_line_MHz": 0.062}, "Be2": {"Vzz_1e21_V_per_m2": 0.28, "asymmetry": 0.0, "isotope": "9Be", "quadrupole_coupling_size_MHz": 0.357, "highest_NQR_line_MHz": 0.178}, "Be3": {"Vzz_1e21_V_per_m2": -0.08, "asymmetry": 0.55, "isotope": "9Be", "quadrupole_coupling_size_MHz": 0.097, "highest_NQR_line_MHz": 0.051}, "Be4": {"Vzz_1e21_V_per_m2": -0.08, "asymmetry": 0.52, "isotope": "9Be", "quadrupole_coupling_size_MHz": 0.096, "highest_NQR_line_MHz": 0.05}}}, "structure": {"cell": {"a": 4.402, "c": 7.226}, "sites": [["Ta", "1a", 0, 0, 0], ["Re", "1a", 0, 0, 0.3759], ["Re", "1b", "1/3", "2/3", 0.4996], ["Re", "1b", "1/3", "2/3", 0.8696], ["Be", "1c", "2/3", "1/3", 0.4391], ["Be", "1c", "2/3", "1/3", 0.9338], ["Be", "3d", 0.4968, 0.5032, 0.1926], ["Be", "3d", 0.8358, 0.1642, 0.6823]], "relaxed_in": "r²SCAN", "starting_structure": "a calculated one from the Alexandria database"}, "ground_state": {"method": "r²SCAN", "program": "dft", "energy_above_hull_meV_per_atom": 3, "magnetic_order": "none"}, "notes_on_the_results": {"notes": ["At Re2, a coarser mesh of k-points changes the gradient by 9%.", "By Löwdin's projections, Re1's d orbitals hold 5.80 electrons, and dxy + dx²−y² − (dxz + dyz)/2 − dz² is −0.12, with z along the axis of Vzz; Re2's d orbitals hold 5.79 electrons, and dxy + dx²−y² − (dxz + dyz)/2 − dz² is 0.00, with z along the axis of Vzz; Re3's d orbitals hold 5.85 electrons, and dxy + dx²−y² − (dxz + dyz)/2 − dz² is +0.13, with z along the axis of Vzz. These counts move charge from anions to cations, so they compare only between sites with like neighbours, and to about 0.03 electron. A positive imbalance makes Vzz more positive, but uneven p orbitals, which aren't counted, often outweigh it.", "At Ta, Be1, Be2, Be3 and Be4, a coarser mesh of k-points may change the gradient by up to a quarter, or by 0.04 × 10²¹ V/m² where it is small."]}, "run_times": {"this_property": ["r²SCAN single point with electric field gradients (12 atoms, 1,944 k-points, 800 eV cutoff): 24 s on 16 vCPUs (AMD EPYC).", "r²SCAN single point with electric field gradients (12 atoms, 847 k-points, 800 eV cutoff): 36 s on 4 vCPUs (AMD EPYC).", "r²SCAN single point (12 atoms, 847 k-points): 12 s on 4 vCPUs (AMD EPYC).", "Together these used 9.6 vCPU-minutes."]}}